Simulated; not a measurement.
{"formula": "Bi(TeO3)F", "space_group": "P2_1/m", "property": "refractive index and optical absorption", "method": {"name": "r²SCAN with spin–orbit coupling, by independent particles, with the shift that would give HSE06's gap without the coupling, and without excitons, local fields or phonons", "program": "dft", "known_error": "In our tests it missed 15 measured gaps of compounds of Tl, Pb or Bi by 0.4 eV on average, mostly too low, and eight refractive indices were 4% too high."}, "notes": ["Each transition is smeared by 0.1 eV, which limits how well an onset is placed.", "Local fields, which are strong in a molecule or a molecular ion, would lower the index most along its bonds, and can halve the birefringence.", "The remaining notes are on the crystal's structure and ground state.", "With spin–orbit coupling a gap in r²SCAN is usually too narrow, so it needn't be nearer the real one than the gap without."], "structure": {"cell": {"a": 4.567, "b": 7.241, "c": 6.779, "beta": 87.87}, "sites": [["Bi", "2e", 0.1035, 0.25, 0.1387], ["Te", "2e", 0.7941, 0.25, 0.6446], ["O", "2e", 0.114, 0.25, 0.4638], ["O", "4f", 0.0766, 0.5668, 0.1848], ["F", "2e", 0.6337, 0.25, 0.1998]], "relaxed_in": "r²SCAN", "starting_structure": "a calculated one, made by putting other elements into a structure from the Materials Project or the Crystallography Open Database and relaxing it with the learned potential PET-OMat"}, "values": {"refractive_index_at_long_wavelengths": 1.96, "electronic_permittivity": 3.82, "refractive_index_at_589_nm": 2.02, "refractive_index_at_589_nm_by_polarisation": {"along a": 1.88, "along c": 2.06, "along b": 2.1}, "birefringence_at_long_wavelengths": 0.194, "birefringence_at_589_nm": 0.223, "abbe_number": 21, "onset_of_direct_absorption_at_1_per_μm_eV": 4.24, "onset_above_band_gap_eV": 0.1, "onset_of_direct_absorption_at_10_per_μm_eV": 4.39, "direct_absorption_at_589_nm_per_μm": 0, "efficiency_of_an_ideal_solar_cell_0.5_μm_thick_by_direct_absorption_percent": 0.0}, "ground_state": {"method": "r²SCAN", "program": "dft", "energy_above_hull_meV_per_atom": 35, "magnetic_order": "none"}, "notes_on_the_results": {"notes": ["Every transition is moved up by 0.87 eV, which without the coupling would make the least direct gap 4.59 eV, as in HSE06. The coupling narrows r²SCAN's least direct gap by 0.35 eV, to 3.37 eV, which the shift makes 4.24 eV. It narrows r²SCAN's band gap by 0.29 eV, and the same change turns the 4.43 eV in HSE06 into 4.14 eV.", "All polarisations reach 1 per μm together, at 4.24 eV.", "Up to 11 eV, the mean ε₂, smoothed by 0.1 eV, has a peak of 5.0 at 6.6 eV.", "Without the coupling, by the same functional and shift, absorption would reach 1 per μm at 4.75 eV, which is 0.32 eV above its band gap of 4.43 eV; the spread between polarisations would be 0.30 eV; the index at 589 nm would be 1.97; the Abbe number would be 26.0; a film's efficiency would be 0.0%.", "HSE06's own gap with the coupling is 4.03 eV, where this spectrum takes 4.14.", "The remaining notes are on the crystal's structure and ground state.", "The crystal lies 35 meV per atom above another structure of this formula, one built by analogy with a form of BiSeO₃F, in space group Pca2_1.", "Without spin–orbit coupling, a wide gap in r²SCAN of an oxide of Bi is typically within about 10% of the measured edge of absorption."]}, "run_times": {"this_property": ["r²SCAN single point, 2 runs (12 atoms): 8 s (40 k-points) and 18 s (200 k-points) on 4 vCPUs (AMD EPYC).", "HSE06 single point with band energies (12 atoms, 24 k-points, bands at 6 k-points): 11 s on 16 vCPUs (AMD EPYC).", "r²SCAN+SOC single point with band energies (12 atoms, 40 k-points, with a search for the band edges over many further k-points): 10 s on 16 vCPUs (AMD EPYC).", "r²SCAN+SOC single point with independent-particle optics (12 atoms, 72 k-points, 1,944-point k-mesh for the optics, 202 bands): 9.3 min on 16 vCPUs (AMD EPYC).", "r²SCAN single point with independent-particle optics (12 atoms, 72 k-points, 1,944-point k-mesh for the optics, 101 bands): 60 s on 16 vCPUs (AMD EPYC).", "r²SCAN single point with independent-particle optics (12 atoms, 72 k-points, 101 bands, k·p interpolation between the k-points): 45 s on 4 vCPUs (AMD EPYC).", "Together these used 2.9 vCPU-hours."]}}